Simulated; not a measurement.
{"formula": "Hf6CoBi2", "space_group": "P-62m", "property": "shifts of the vibrations at Γ with pressure", "method": {"name": "harmonic modes at Γ, from force constants by perturbation theory in r²SCAN, in cells with 2% less and more volume, with the shape and atoms relaxed", "program": "The DFT code, with our own scripts for the modes and their slopes", "known_error": "In our only test on a metal, Sb, the slope was nearly twice the measured one, while in 14 insulators without moments, half of 62 measured slopes, all under 10 cm⁻¹ per GPa, were met within 0.4."}, "notes": ["A Grüneisen parameter is −d ln ν/d ln V, and a slope is that times the frequency over the bulk modulus, both at zero pressure and 0 K.", "In our tests, two codes' Grüneisen parameters differed by up to 0.15 for lines above 170 cm⁻¹, and mostly by up to 0.4 for those from 90 to 150, and none under 90 was compared. For a line near 90 cm⁻¹ that pressure softens fast, they were −5.9 and −4.4.", "In our tests on 20 non-magnetic metals in r²SCAN, 1.5 times the k-points along each axis changed the highest line's Grüneisen parameter by 3% or less in 18, and by 10 and 14% in the other two.", "The k-points can move a metal's low modes far: in our tests a denser mesh raised one by half in one metal, and made a large imaginary one real in another.", "The vibrations are calculated without spin–orbit coupling, which can shift them with such heavy atoms."], "caution": "Some of these results are doubtful; see the notes after them.", "values": {"highest_mode_slope_cm-1_per_GPa": 2.5, "highest_mode_gruneisen_parameter": 1.51, "least_gruneisen_parameter_of_modes_from_50_cm-1": 1.1, "modes": [{"frequency_cm-1": 67, "symmetry": "E′", "allowed_in": "Raman and infrared", "gruneisen_parameter": 1.5, "slope_cm-1_per_GPa": 0.8, "kinetic_energy_and_motion": "Hf 67%, Bi 33%"}, {"frequency_cm-1": 85, "symmetry": "A2″", "allowed_in": "infrared", "gruneisen_parameter": 1.2, "slope_cm-1_per_GPa": 0.8, "kinetic_energy_and_motion": "Hf 54%, Bi 43%"}, {"frequency_cm-1": 89, "symmetry": "E″", "allowed_in": "Raman", "gruneisen_parameter": 1.3, "slope_cm-1_per_GPa": 1.0, "kinetic_energy_and_motion": "Hf 100%"}, {"frequency_cm-1": 96, "symmetry": "A1′", "allowed_in": "Raman", "gruneisen_parameter": 1.5, "slope_cm-1_per_GPa": 1.2, "kinetic_energy_and_motion": "Hf 100%"}, {"frequency_cm-1": 98, "symmetry": "A1″", "allowed_in": "neither Raman nor infrared", "gruneisen_parameter": 1.7, "slope_cm-1_per_GPa": 1.4, "kinetic_energy_and_motion": "Bi 100%; stretches Hf–Bi"}, {"frequency_cm-1": 102, "symmetry": "E′", "allowed_in": "Raman and infrared", "gruneisen_parameter": 1.3, "slope_cm-1_per_GPa": 1.1, "kinetic_energy_and_motion": "Hf 67%, Bi 23%"}, {"frequency_cm-1": 105, "symmetry": "A2′", "allowed_in": "neither Raman nor infrared", "gruneisen_parameter": 1.9, "slope_cm-1_per_GPa": 1.6, "kinetic_energy_and_motion": "Hf 100%; stretches Hf–Bi"}, {"frequency_cm-1": 122, "symmetry": "E″", "allowed_in": "Raman", "gruneisen_parameter": 1.6, "slope_cm-1_per_GPa": 1.6, "kinetic_energy_and_motion": "Hf 100%"}, {"frequency_cm-1": 124, "symmetry": "E′", "allowed_in": "Raman and infrared", "gruneisen_parameter": 1.9, "slope_cm-1_per_GPa": 2.0, "kinetic_energy_and_motion": "Hf 60%, Bi 40%; stretches Hf–Bi"}, {"frequency_cm-1": 135, "symmetry": "A2′", "allowed_in": "neither Raman nor infrared", "gruneisen_parameter": 1.6, "slope_cm-1_per_GPa": 1.9, "kinetic_energy_and_motion": "Hf 100%"}, {"frequency_cm-1": 146, "symmetry": "A2″", "allowed_in": "infrared", "gruneisen_parameter": 1.8, "slope_cm-1_per_GPa": 2.2, "kinetic_energy_and_motion": "Hf 70%, Bi 30%; stretches Hf–Bi"}, {"frequency_cm-1": 153, "symmetry": "E′", "allowed_in": "Raman and infrared", "gruneisen_parameter": 1.9, "slope_cm-1_per_GPa": 2.4, "kinetic_energy_and_motion": "Hf 53%, Bi 47%; stretches Hf–Bi"}, {"frequency_cm-1": 154, "symmetry": "A1′", "allowed_in": "Raman", "gruneisen_parameter": 1.1, "slope_cm-1_per_GPa": 1.4, "kinetic_energy_and_motion": "Hf 100%"}, {"frequency_cm-1": 154, "symmetry": "E′", "allowed_in": "Raman and infrared", "gruneisen_parameter": 1.6, "slope_cm-1_per_GPa": 2.1, "kinetic_energy_and_motion": "Hf 70%, Bi 30%; stretches Hf–Bi"}, {"frequency_cm-1": 192, "symmetry": "E′", "allowed_in": "Raman and infrared", "gruneisen_parameter": 1.38, "slope_cm-1_per_GPa": 2.2, "kinetic_energy_and_motion": "Co 85%, Hf 15%"}, {"frequency_cm-1": 198, "symmetry": "A2″", "allowed_in": "infrared", "gruneisen_parameter": 1.51, "slope_cm-1_per_GPa": 2.5, "kinetic_energy_and_motion": "Co 93%"}], "bulk_modulus_GPa": 120, "percent_change_of_axes_for_1_percent_of_volume": {"a": 0.3, "c": 0.4}}, "structure": {"cell": {"a": 7.805, "c": 3.621}, "sites": [["Hf", "3f", 0.3886, 0, 0], ["Hf", "3g", 0.7661, 0, 0.5], ["Co", "1a", 0, 0, 0], ["Bi", "2d", "1/3", "2/3", 0.5]], "relaxed_in": "r²SCAN", "starting_structure": "a calculated one from the Materials Project"}, "ground_state": {"method": "r²SCAN", "program": "dft", "energy_above_hull_meV_per_atom": 0, "magnetic_order": "none"}, "notes_on_the_results": {"notes": ["If it's really a metal, free electrons largely hide the infrared lines.", "A separate calculation of its harmonic spectrum, by frozen waves, found no imaginary mode at its own wavevectors."]}, "run_times": {"this_property": ["r²SCAN relaxation in a fixed cell, 5 runs (9 atoms, 686 k-points): from 24 s (3 steps) to 36 s (4 steps) on 16 vCPUs (AMD EPYC), summing to 2.3 min.", "r²SCAN DFPT Γ-point phonons with their ground state, 3 runs (9 atoms, 686 k-points): 33 to 42 min each on 16 vCPUs (AMD EPYC), summing to 1.9 h.", "Together these used 31 vCPU-hours."]}}